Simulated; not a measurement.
{"film": "amorphous In–Zn oxide (In:Zn = 2:1)", "defect": "one added H", "method": "Plane-wave PAW DFT in VASP 6.6.1, with the potentials In_d, Ga_d_GW, Zn, O and H, at 450 eV, in a periodic amorphous cell of about 72 metal atoms, made self-consistent at the one k-point (¼, ¼, ¼). Each run begins with a rough one in PBEsol, which in a charged cell gives a BRMIX warning, as it starts from neutral atoms. Every run is a single point at a structure that r²SCAN relaxed in our DFT code, in a cell that a learned potential had quenched. A defect's structure is a minimum from a search about one site. It needn't be the lowest there, nor its charge the stable one. The cell has one defect for about 100 O, and a uniform background cancels any charge. Its O are matched to the perfect film's by the least movement, which also names any vacant site, and a distance from the defect is from the nearest of that site and its H. r²SCAN and LAK are meta-GGAs, and HSE06 is a screened hybrid. A shift is a core electron's binding energy, as XPS sees it, less its element's mean in the perfect cell. An initial-state shift has no hole, and is that of the depth of r²SCAN's 1s level, for the metals too. A shift with the hole comes from the cost in total energy of taking an electron from one atom's O 1s, In 3d, Ga 2p or Zn 2p shell and out of the cell, while the valence electrons relax, without spin, and the atoms and the other core electrons are held. That cost less the 1s level's depth is set against its mean over eight O, or two atoms of that metal, drawn at random from the perfect cell, and the difference is added to the initial-state shift. A defect's cell is aligned with the perfect one on the levels of the half of the atoms that lie furthest from the defect. The atoms described are any hydroxyl's O, the nearest metal to any H on metal and, where electrons are trapped, the nearby metal or pair of metals whose spheres gain most s electrons in r²SCAN. Beside an H, those must also match the metals that hold the electrons in our DFT code. If that leaves no O or no metal, the most changed one is added, which is that within 4 Å whose 1s level the defect moves most, up or down. In, Ga and Zn count as bonded to O within 2.65, 2.35 and 2.5 Å, and to H within 2.45, 2.2 and 2.25, and H to O within 1.3.", "film's_making": "The film is modelled by 8 cubic, periodic and stoichiometric cells of 168 atoms, with no surface and no hydrogen of their own. A learned potential cooled each from a melt, at 30 K/ps from 1,900 to 700 K, at no pressure. Most compositions were cooled more slowly, but those like this one then tend to crystallise. r²SCAN relaxed the cells to zero pressure, though a cube keeps a shear stress of about 1 GPa, and aged them: it put a vacancy (neutral, and +2) or a proton at each O, or a hydride beside each metal atom, relaxed, undid that and relaxed again, and kept any form that was over 0.04 eV lower with no O–O or metal–metal bond. A wider search can still find lower ones. A sputtered or ALD film isn't made so, and its structure may differ.", "known_errors": "An initial-state shift can have the wrong sign beside a defect: in our first 450 or so defects, r²SCAN's hole added 0.4 to 1.0 eV at a hydroxyl, and took 0.3 to 1.0 eV from a metal with trapped electrons, 0.2 ± 0.1 from a hydride's metal and 0.1 ± 0.2 from an O beside a vacancy. Beside a charged defect that was alone, with no free carriers, the shifts would be roughly 0.2 eV higher for each positive charge and lower for each negative one, which can be 100% of them, and that isn't added. The few drawn atoms leave the zero of the shifts with a hole unsure by about 0.04 eV, or 8% of a shift of 0.5 eV. In five defects' cells, a cutoff of 600 eV or four k-points moved r²SCAN's shifts by at most 0.01 eV, or 2% of their mean size. Between gases, such shifts were within about 5% of those of PySCF with all electrons, though each metal had only two or three gases. No larger cell was tried, and no second code has repeated a film.", "lab_check": "Against hydroxyls' measured O 1s shifts in eight crystalline hydroxides and oxyhydroxides, r²SCAN's were 14% (0.16 eV) off on average, mostly too small, which passes our bar of 25%. LAK's and HSE06's were 12% off. In amorphous InGaZnO₄, ZnGa₂O₄ and ZnAl₂O₄, seven separations of O 1s from a metal's line, less the same in that metal's own oxide, were 92% (0.23 eV) off in r²SCAN, which misses that bar, though the sources themselves scatter by 0.1 to 0.3 eV. The shifts of metal–metal bonds in GaSe and InSe had the right sign and were 33% too small, but are too few for a test. No shift at a vacancy or a hydride was checked.", "series": "XPS shifts: added H atoms in amorphous In–Zn oxide (In:Zn = 2:1)", "cell": {"name": "cell 3, site 147", "atoms_with_no_defect": "In48 Zn24 O96", "side_Å": 13.03, "film's_density_g/cm³": 6.48}, "charge": "+1", "hydrogen_is": "a hydroxyl", "atoms_within_4_Å_of_the_defect_or_described_below,_by_their_numbers_in_this_cell,_xyz_in_Å": "H 168: 0.00 0.00 0.00; O 103: -0.79 0.57 0.10; O 136: 1.53 0.01 1.32; O 105: 0.21 -2.45 -0.14; In 11: -0.15 1.37 2.16; Zn 68: -2.61 -0.04 -0.27; In 8: 0.67 -1.78 1.86; In 22: -0.77 2.03 -1.67; O 102: 1.58 -1.03 -2.16; O 142: 1.32 2.26 -1.36; In 34: -0.48 -1.60 -2.44; O 149: -1.28 0.33 -2.67; O 159: -0.70 -0.58 3.04; Zn 67: 2.35 0.80 -2.02; O 147: -0.39 3.21 1.06; O 85: -3.08 -0.97 1.44; O 83: -2.90 1.90 -1.06; In 24: 2.08 -2.82 -1.11; In 1: 1.67 3.33 0.53; O 77: 1.67 2.25 2.78", "about_this_form": ["The film doesn't go back once this defect is undone, so its changes include a lasting rearrangement."], "atoms": [{"line": "O 1s of atom 103", "is": "a hydroxyl's O", "neighbours_(and_how_many_O_each_metal_has)": "Zn at 1.96 Å (4 O), In at 2.30 Å (6 O), In at 2.30 Å (5 O); H at 0.975 Å", "from_the_defect_Å": 0.98, "in_the_perfect_film": "Zn at 1.94 Å (4 O), In at 2.17 Å (5 O), In at 2.28 Å (5 O), In at 2.33 Å (5 O)", "moved_from_there_Å": 0.22, "initial-state_shift_in_r²SCAN_eV": 1.12, "of_which_the_change_from_the_perfect_film_eV": 0.93, "shift_with_the_hole_eV": {"r²SCAN": 1.89, "LAK": 2.04, "HSE06": 1.9}}, {"line": "In 3d of atom 34", "is": "the most changed metal within 4 Å", "neighbours": "O at 2.10, 2.13, 2.16, 2.16, 2.22 and 2.54 Å; nearest metal In at 3.13 Å", "from_the_defect_Å": 2.95, "in_the_perfect_film": "O at 2.10, 2.15, 2.19, 2.20, 2.23 and 2.23 Å; nearest metal In at 3.12 Å", "moved_from_there_Å": 0.03, "initial-state_shift_in_r²SCAN_eV": 0.0, "of_which_the_change_from_the_perfect_film_eV": 0.24, "shift_with_the_hole_eV": {"r²SCAN": -0.04, "LAK": -0.03, "HSE06": -0.02}}], "other_atoms_within_4_Å": {"columns": "the atom (and its neighbours), its distance from the defect in Å, its initial-state shift in r²SCAN, and the change in that from the perfect film, in eV", "rows": ["O 136 (In3, was In2Zn) 2.02 -0.35 -0.16", "O 105 (In4) 2.46 0.05 -0.04", "In 11 (6 O, was 5 O) 2.56 0.18 -0.07", "Zn 68 (4 O) 2.62 0.63 0.12", "In 8 (5 O) 2.66 0.17 -0.20", "In 22 (5 O) 2.74 0.46 0.08", "O 102 (In2Zn2) 2.86 0.26 0.12", "O 142 (In3Zn) 2.95 0.40 0.08", "O 149 (In3) 2.98 -0.14 0.05", "O 159 (In3Zn) 3.17 0.29 -0.21", "Zn 67 (4 O) 3.20 0.05 0.15", "O 147 (In3, was In3Zn) 3.40 -0.15 -0.32", "O 85 (InZn3) 3.54 0.29 -0.01", "O 83 (In2Zn2) 3.62 0.58 0.07", "In 24 (5 O) 3.68 -0.30 -0.06", "In 1 (6 O) 3.76 0.21 -0.15", "O 77 (In4) 3.95 -0.08 -0.61"]}, "initial-state_shifts_in_r²SCAN_of_the_cell's_95_O_other_than_a_hydroxyl's": {"mean_change_from_the_perfect_film_of_the_10_within_4_Å_eV": -0.1, "greatest_eV": {"here": 0.76, "at_the_same_sites_in_the_perfect_film": 0.76}, "number_over_+0.8_eV": {"here": 0, "at_the_same_sites_in_the_perfect_film": 0}}, "rough_addition_to_the_shifts_beside_the_defect_if_it_were_alone,_with_no_background_or_free_carriers,_as_a_point_charge_in_the_film's_calculated_static_permittivity_eV": 0.18, "mean_seconds_for_one_hole_on_16_vCPUs,_with_the_last_two_starting_from_r²SCAN's_orbitals": {"the start in PBEsol": 258, "r²SCAN": 610, "LAK": 638, "HSE06": 2566}, "run_times": ["r²SCAN ground state, with core levels and field gradients, in VASP, 2 runs (168 to 169 atoms): 655 to 779 s each on 16 vCPUs (AMD EPYC, Intel Xeon).", "single points with a core hole in r²SCAN, then LAK, then HSE06, in VASP, 2 runs (169 atoms): 3,357 to 4,791 s each on 16 vCPUs (Intel Xeon).", "LAK ground state, with core levels and field gradients, in VASP (169 atoms): 752 s on 16 vCPUs (AMD EPYC).", "HSE06 ground state, with core levels and field gradients, in VASP (169 atoms): 3,284 s on 16 vCPUs (Intel Xeon)."]}